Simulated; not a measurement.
{"series": "The ions of HfClₙ(NH2), in the gas", "what_changes": "the number of Cl ligands, n", "about": "These values are gathered from the members' own records, and the series may have further members that aren't given here. A pair of members is compared in the methods that have both. The methods disagree on it if two put it in opposite orders, each by more than any stated margin, and it's otherwise too close to tell if one is within that margin. Signs are counted likewise. A percentage is null where the mean size is within the margin. Agreement between methods doesn't show that they're right.", "quantities": [{"quantity": "the vertical ionisation energy, in eV", "methods_and_checks": ["Single points in PySCF, in a triple-zeta basis with diffuse functions (quadruple zeta for CCSD(T)), on ωB97X-D3(BJ) structures, with a shared spin–orbit shift and, unless the value is vertical, zero-point energy. A member may never have been made. The check that follows covers only the members that are marked as within it. On 24 measured vertical ionisation energies of transition metals' compounds (d⁰ and d¹⁰ halides and oxides, metallocenes and two carbonyls), ωB97M-V is off by a mean of 0.22 eV (2.3%), which passes the limit of 5% that was set beforehand, as do its trends."], "members": [{"member": "Hf(NH2)", "note": "In ωB97M-V, Hf(NH2)⁺ at the neutral's structure is a mixture of spins (⟨S²⟩ is 0.25, against 0.00 for a pure singlet), and no energy is corrected for that.", "ωB97M-V": 6.36, "PBE0-D3(BJ)": 6.36, "r²SCAN-D4": 6.3, "B2GP-PLYP-D3(BJ)": 6.36, "CCSD(T)": 6.4}, {"member": "HfCl(NH2)", "ωB97M-V": 7.39, "PBE0-D3(BJ)": 7.2, "r²SCAN-D4": 7.24, "B2GP-PLYP-D3(BJ)": 7.24, "CCSD(T)": 7.42}, {"member": "HfCl2(NH2)", "ωB97M-V": 7.3, "PBE0-D3(BJ)": 7.34, "r²SCAN-D4": 7.39, "B2GP-PLYP-D3(BJ)": 7.28, "CCSD(T)": 7.29}, {"member": "HfCl3(NH2)", "ωB97M-V": 10.46, "PBE0-D3(BJ)": 10.19, "r²SCAN-D4": 9.99, "B2GP-PLYP-D3(BJ)": 10.42, "CCSD(T)": 10.5}], "agreement": {"margin": 0.05, "all methods": {"on_each_member's_sign": {"agree": 4, "disagree": 0}, "on_each_pair's_order": {"agree": 5, "disagree": 1}}, "PBE0-D3(BJ) against ωB97M-V": {"on_each_member's_sign": {"agree": 4, "disagree": 0}, "on_each_pair's_order": {"agree": 5, "disagree": 1}, "mean_difference": -0.105, "mean_absolute_difference_as_percent_of_the_mean_size": 1.6, "mean_absolute_difference_in_changes_between_members_as_percent_of_their_mean_size": 9.0}, "r²SCAN-D4 against ωB97M-V": {"on_each_member's_sign": {"agree": 4, "disagree": 0}, "on_each_pair's_order": {"agree": 5, "disagree": 1}, "mean_difference": -0.148, "mean_absolute_difference_as_percent_of_the_mean_size": 2.4, "mean_absolute_difference_in_changes_between_members_as_percent_of_their_mean_size": 14.3}, "B2GP-PLYP-D3(BJ) against ωB97M-V": {"on_each_member's_sign": {"agree": 4, "disagree": 0}, "on_each_pair's_order": {"agree": 5, "disagree": 0, "too_close_to_tell": 1}, "mean_difference": -0.0525, "mean_absolute_difference_as_percent_of_the_mean_size": 0.7, "mean_absolute_difference_in_changes_between_members_as_percent_of_their_mean_size": 3.8}, "CCSD(T) against ωB97M-V": {"on_each_member's_sign": {"agree": 4, "disagree": 0}, "on_each_pair's_order": {"agree": 6, "disagree": 0}, "mean_difference": 0.025, "mean_absolute_difference_as_percent_of_the_mean_size": 0.4, "mean_absolute_difference_in_changes_between_members_as_percent_of_their_mean_size": 1.3}}}, {"quantity": "the adiabatic ionisation energy, in eV", "methods_and_checks": ["Single points in PySCF, in a triple-zeta basis with diffuse functions (quadruple zeta for CCSD(T)), on ωB97X-D3(BJ) structures, with a shared spin–orbit shift and, unless the value is vertical, zero-point energy. A member may never have been made. Each ion has the lowest form that any start reached. Other isomers weren't searched for, and may lie lower. The check that follows covers only the members that are marked as within it. On 23 measured adiabatic ionisation energies of transition metals' compounds (small oxides, carbonyls, Cp compounds and three monofluorides), ωB97M-V is off by a mean of 0.22 eV (2.9%), which passes the limit of 5% that was set beforehand, as do its trends."], "members": [{"member": "Hf(NH2)", "note": "In ωB97M-V, Hf(NH2)⁺ is a mixture of spins (⟨S²⟩ is 0.18, against 0.00 for a pure singlet), and no energy is corrected for that.", "ωB97M-V": 6.25, "PBE0-D3(BJ)": 6.25, "r²SCAN-D4": 6.21, "B2GP-PLYP-D3(BJ)": 6.27, "CCSD(T)": 6.32}, {"member": "HfCl(NH2)", "ωB97M-V": 6.99, "PBE0-D3(BJ)": 6.75, "r²SCAN-D4": 6.69, "B2GP-PLYP-D3(BJ)": 6.87, "CCSD(T)": 7.08}, {"member": "HfCl2(NH2)", "ωB97M-V": 7.09, "PBE0-D3(BJ)": 7.08, "r²SCAN-D4": 7.12, "B2GP-PLYP-D3(BJ)": 7.08, "CCSD(T)": 7.12}, {"member": "HfCl3(NH2)", "ωB97M-V": 9.85, "PBE0-D3(BJ)": 9.71, "r²SCAN-D4": 9.64, "B2GP-PLYP-D3(BJ)": 9.8, "CCSD(T)": 9.85}], "agreement": {"margin": 0.05, "all methods": {"on_each_member's_sign": {"agree": 4, "disagree": 0}, "on_each_pair's_order": {"agree": 5, "disagree": 0, "too_close_to_tell": 1}}, "PBE0-D3(BJ) against ωB97M-V": {"on_each_member's_sign": {"agree": 4, "disagree": 0}, "on_each_pair's_order": {"agree": 6, "disagree": 0}, "mean_difference": -0.0975, "mean_absolute_difference_as_percent_of_the_mean_size": 1.3, "mean_absolute_difference_in_changes_between_members_as_percent_of_their_mean_size": 7.8}, "r²SCAN-D4 against ωB97M-V": {"on_each_member's_sign": {"agree": 4, "disagree": 0}, "on_each_pair's_order": {"agree": 6, "disagree": 0}, "mean_difference": -0.13, "mean_absolute_difference_as_percent_of_the_mean_size": 1.9, "mean_absolute_difference_in_changes_between_members_as_percent_of_their_mean_size": 10.6}, "B2GP-PLYP-D3(BJ) against ωB97M-V": {"on_each_member's_sign": {"agree": 4, "disagree": 0}, "on_each_pair's_order": {"agree": 6, "disagree": 0}, "mean_difference": -0.04, "mean_absolute_difference_as_percent_of_the_mean_size": 0.7, "mean_absolute_difference_in_changes_between_members_as_percent_of_their_mean_size": 4.2}, "CCSD(T) against ωB97M-V": {"on_each_member's_sign": {"agree": 4, "disagree": 0}, "on_each_pair's_order": {"agree": 5, "disagree": 0, "too_close_to_tell": 1}, "mean_difference": 0.0475, "mean_absolute_difference_as_percent_of_the_mean_size": 0.6, "mean_absolute_difference_in_changes_between_members_as_percent_of_their_mean_size": 2.8}}}, {"quantity": "the adiabatic electron affinity, in eV", "methods_and_checks": ["Single points in PySCF, in a triple-zeta basis with diffuse functions (quadruple zeta for CCSD(T)), on ωB97X-D3(BJ) structures, with a shared spin–orbit shift and, unless the value is vertical, zero-point energy. A member may never have been made. Each ion has the lowest form that any start reached. Other isomers weren't searched for, and may lie lower. The check that follows covers only the members that are marked as within it. On 36 measured adiabatic electron affinities of transition metals' compounds (mostly oxides and carbonyls, with only two halides), ωB97M-V is off by a mean of 0.20 eV (9.8%), which passes the limit of 12% that was set beforehand, as do its trends."], "members": [{"member": "Hf(NH2)", "note": "The lowest form found of Hf(NH2)⁻ doesn't hold its electron in ωB97M-V."}, {"member": "HfCl(NH2)", "ωB97M-V": 0.65, "PBE0-D3(BJ)": 0.7, "r²SCAN-D4": 0.7, "B2GP-PLYP-D3(BJ)": 0.69, "CCSD(T)": 0.67}, {"member": "HfCl2(NH2)", "ωB97M-V": 0.94, "PBE0-D3(BJ)": 0.82, "r²SCAN-D4": 0.74, "B2GP-PLYP-D3(BJ)": 0.98, "CCSD(T)": 1.09}, {"member": "HfCl3(NH2)", "ωB97M-V": 0.68, "PBE0-D3(BJ)": 0.63, "r²SCAN-D4": 0.65, "B2GP-PLYP-D3(BJ)": 0.62, "CCSD(T)": 0.71}], "agreement": {"margin": 0.05, "all methods": {"on_each_member's_sign": {"agree": 3, "disagree": 0}, "on_each_pair's_order": {"agree": 1, "disagree": 0, "too_close_to_tell": 2}}, "PBE0-D3(BJ) against ωB97M-V": {"on_each_member's_sign": {"agree": 3, "disagree": 0}, "on_each_pair's_order": {"agree": 2, "disagree": 0, "too_close_to_tell": 1}, "mean_difference": -0.04, "mean_absolute_difference_as_percent_of_the_mean_size": 9.7, "mean_absolute_difference_in_changes_between_members_as_percent_of_their_mean_size": 58.6}, "r²SCAN-D4 against ωB97M-V": {"on_each_member's_sign": {"agree": 3, "disagree": 0}, "on_each_pair's_order": {"agree": 1, "disagree": 0, "too_close_to_tell": 2}, "mean_difference": -0.06, "mean_absolute_difference_as_percent_of_the_mean_size": 12.3, "mean_absolute_difference_in_changes_between_members_as_percent_of_their_mean_size": 86.2}, "B2GP-PLYP-D3(BJ) against ωB97M-V": {"on_each_member's_sign": {"agree": 3, "disagree": 0}, "on_each_pair's_order": {"agree": 2, "disagree": 0, "too_close_to_tell": 1}, "mean_difference": 0.00667, "mean_absolute_difference_as_percent_of_the_mean_size": 6.2, "mean_absolute_difference_in_changes_between_members_as_percent_of_their_mean_size": 34.5}, "CCSD(T) against ωB97M-V": {"on_each_member's_sign": {"agree": 3, "disagree": 0}, "on_each_pair's_order": {"agree": 2, "disagree": 0, "too_close_to_tell": 1}, "mean_difference": 0.0667, "mean_absolute_difference_as_percent_of_the_mean_size": 8.8, "mean_absolute_difference_in_changes_between_members_as_percent_of_their_mean_size": 44.8}}}, {"quantity": "the peak of the total cross section for ionisation by electrons, in Å²", "methods_and_checks": ["The binary-encounter-Bethe (BEB) model, on PySCF's Hartree–Fock orbitals with its threshold moved to DFT's ionisation energy, or on G₀W₀'s levels from ωB97X-D3(BJ). Both have core potentials beyond Ne. On 1 measured peak cross section of a transition metal's compound, BEB on Hartree–Fock's levels is off by 0.30 Å² (2.0%), but that is too few to judge."], "members": [{"member": "Hf(NH2)", "BEB on Hartree–Fock's levels": 9.58, "BEB on G₀W₀'s levels": 10.2}, {"member": "HfCl(NH2)", "BEB on Hartree–Fock's levels": 10.8, "BEB on G₀W₀'s levels": 12.1}, {"member": "HfCl2(NH2)", "BEB on Hartree–Fock's levels": 12.9, "BEB on G₀W₀'s levels": 14.5}, {"member": "HfCl3(NH2)", "BEB on Hartree–Fock's levels": 15.0, "BEB on G₀W₀'s levels": 16.9}], "agreement": {"BEB on G₀W₀'s levels against BEB on Hartree–Fock's levels": {"on_each_member's_sign": {"agree": 4, "disagree": 0}, "on_each_pair's_order": {"agree": 6, "disagree": 0}, "mean_difference": 1.35, "mean_absolute_difference_as_percent_of_the_mean_size": 11.2, "mean_absolute_difference_in_changes_between_members_as_percent_of_their_mean_size": 22.5}}}, {"quantity": "the mean static electronic polarisability, in Å³", "methods_and_checks": ["ωB97M-V without its VV10 term, in PySCF, with all electrons in x2c-TZVPPall and diffuse functions. The polarisability is the electronic part alone, from the dipole in small static fields. The check that follows covers only the members that are marked as within it. On 16 measured polarisabilities (of hydrides, halides, three metallocenes and OsO4), ωB97M-V is off by a mean of 0.31 Å³ (3.6%), which passes the limit of 6% that was set beforehand, as do its trends."], "members": [{"member": "Hf(NH2)", "ωB97M-V": 15.1}, {"member": "HfCl(NH2)", "ωB97M-V": 13.5}, {"member": "HfCl2(NH2)", "ωB97M-V": 12.4}, {"member": "HfCl3(NH2)", "ωB97M-V": 13.3}]}]}